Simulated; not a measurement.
{"formula": "Zn3Se2S", "space_group": "Cc", "property": "electronic permittivity and Born charges", "method": {"name": "HSE06 perturbation theory, with the ions held, on the structure from r²SCAN", "program": "dft", "known_error": "In our tests of HSE06 on 19 crystals without moments, the electronic permittivity was typically 2% from the measured one, and at worst 35% too low."}, "notes": ["Those differ slightly, which adds to the error of any difference between the runs, and can by itself fail a check.", "The indices and the reflectance, at normal incidence, hold well below the gap and above the vibrations, and the polarisability is by Clausius and Mossotti's relation. A single permittivity is a mean over directions, and the single index and the reflectance follow from the mean electronic permittivity. The principal indices are listed lowest first, and the birefringence is their spread.", "Tensors have x along a and y in the plane of a and b, and a Born tensor is that of the atom at its site's listed position, with a row for each direction of the field. An element's sites are numbered in the structure's order.", "The structure's stability wasn't tested in HSE06.", "The remaining notes are on the crystal's structure and ground state.", "The gap in r²SCAN is typically 20 to 30% too narrow, by our tests."], "caution": "Some of these results are doubtful; see the notes after them.", "structure": {"cell": {"a": 6.825, "b": 11.823, "c": 6.822, "beta": 109.44}, "sites": [["Zn", "4a", 0, 0.0775, 0], ["Zn", "4a", 0.0034, 0.2432, 0.513], ["Zn", "4a", 0.0186, 0.4165, 0.0135], ["Se", "4a", 0.3817, 0.084, 0.1335], ["Se", "4a", 0.3826, 0.2521, 0.6334], ["S", "4a", 0.3823, 0.4187, 0.1342]], "relaxed_in": "r²SCAN", "starting_structure": "a calculated one from the Alexandria database"}, "values": {"electronic_permittivity": 5.74, "refractive_index": 2.4, "principal_refractive_indices": [2.394, 2.395, 2.397], "birefringence": 0.002, "reflectance_below_the_gap": 0.169, "electronic_polarisability_Å3_per_formula_unit": 19.0, "electronic_permittivity_tensor": [[5.73, 0, 0], [0, 5.73, 0], [0, 0, 5.74]], "born_charges_e": [{"site": "Zn1", "mean": 2.07, "tensor": [[2.09, -0.02, 0.02], [-0.02, 2.07, 0], [0.01, 0.03, 2.04]]}, {"site": "Zn2", "mean": 2.03, "tensor": [[2.04, -0.01, 0], [-0.03, 2.01, 0], [0, 0.03, 2.04]]}, {"site": "Zn3", "mean": 2.03, "tensor": [[2.0, 0.01, -0.02], [-0.01, 2.05, -0.01], [0, 0.01, 2.04]]}, {"site": "Se1", "mean": -1.96, "tensor": [[-1.92, -0.03, -0.02], [0.01, -1.98, 0.01], [-0.02, -0.01, -1.96]]}, {"site": "Se2", "mean": -1.96, "tensor": [[-1.97, -0.03, 0.01], [0.01, -1.94, 0.02], [0.01, -0.03, -1.97]]}, {"site": "S", "mean": -2.21, "tensor": [[-2.24, -0.01, 0.01], [-0.01, -2.21, 0.03], [0.01, -0.02, -2.19]]}]}, "ground_state": {"method": "r²SCAN", "program": "dft", "energy_above_hull_meV_per_atom": 5, "magnetic_order": "none"}, "notes_on_the_results": {"notes": ["The field's k-mesh was a little too coarse. So HSE06's response is corrected by two thirds of the change that r²SCAN shows from that mesh to a converged one, since HSE06's electronic permittivity changed by about that share in our tests. Uncorrected, the mean electronic permittivity is 5.60."]}, "run_times": {"this_property": ["HSE06 single point (12 atoms, 3×3×3 k-mesh): 25 s on 16 vCPUs (AMD EPYC).", "HSE06 DFPT permittivity and Born charges with their ground state (12 atoms, 3×3×3 k-mesh): 14 min on 16 vCPUs (AMD EPYC).", "r²SCAN DFPT permittivity and Born charges with their ground state (12 atoms, 3×3×3 k-mesh): 59 s on 16 vCPUs (AMD EPYC).", "r²SCAN DFPT permittivity and Born charges with their ground state (12 atoms, 4×4×4 k-mesh, 6×6×6 k-mesh for the density and further k-points of its own for the field's response): 1.8 min on 16 vCPUs (AMD EPYC).", "Together these used 4.7 vCPU-hours."]}}